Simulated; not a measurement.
{"formula": "La2MgCo2", "space_group": "P4/mbm", "property": "plasma frequency and Fermi velocity", "method": {"name": "r²SCAN", "program": "The DFT code and BoltzTraP2 26.3.1", "known_error": "In our tests on 28 metals, its plasma frequencies missed the measured ones by 13% in the median and were mostly too high, most of all in the magnets Fe and FeSn, at 1.7 and 2.6 times the measured."}, "notes": ["BoltzTraP2 interpolated the bands from 2592 irreducible k-points. The sums over the Fermi surface are at 300 K, without spin–orbit coupling. The plasma frequency is Drude's, unscreened. All electrons are taken to have one mean free path λ, which isn't calculated. Correlations that make electrons heavier are left out.", "These are the figures of the magnetic order that is given, and can change much with that order.", "The remaining notes are on the crystal's structure and ground state.", "r²SCAN puts the magnetic metals Cr, Fe and Co too low in energy beside many of their compounds, so one that has been made can seem unstable, most of all where that element is among its competing phases.", "r²SCAN can give a metal moments that are too large, or that the real one lacks, and can choose the wrong order."], "caution": "The crystal's structure or ground state is in some doubt; see the notes after the results.", "values": {"plasma_frequency_eV": 2.03, "rms_fermi_velocity_1e5_m_per_s": 2.64, "resistivity_times_mean_free_path_1e-16_ohm_m2": 34.7, "lowest_plasma_frequency_eV": 1.98, "highest_plasma_frequency_eV": 2.05, "resistivity_times_mean_free_path_along_best_axis_1e-16_ohm_m2": 32.5, "resistivity_times_mean_free_path_along_worst_axis_1e-16_ohm_m2": 35.9}, "structure": {"cell": {"a": 7.827, "c": 3.915}, "sites": [["La", "4g", 0.1815, 0.6815, 0], ["Mg", "2b", 0, 0, 0.5], ["Co", "4h", 0.3974, 0.8974, 0.5]], "relaxed_in": "r²SCAN", "starting_structure": "a calculated one from the Alexandria database"}, "ground_state": {"method": "r²SCAN", "program": "dft", "energy_above_hull_meV_per_atom": 129, "magnetic_order": "antiferromagnetic"}, "notes_on_the_results": {"notes": ["The plasma frequency is 2.05 eV in the ab plane and 1.98 along c, with a root mean square of 2.03. On their own k-mesh, these sums have 0.54 states per eV and atom at the Fermi level.", "The resistivity times λ is 35.9 × 10⁻¹⁶ Ω m² in the ab plane and 32.5 along c, with a harmonic mean of 34.7.", "The remaining notes are on the crystal's structure and ground state.", "Another structure of this formula, one from Alexandria in space group Cmmm, lies 73 meV per atom below the crystal."]}, "run_times": {"this_property": ["r²SCAN single point with band energies, 13 runs (10 atoms, 400 k-points, spin-polarised): from 34 s (bands at 374 k-points) to 97 s (bands at 648 k-points) on 16 vCPUs, summing to 14 min.", "BoltzTraP2, band interpolation and Boltzmann transport, 5 runs (10 atoms, 16 bands): from 5 s (160 irreducible k-points) to 47 s (2,592 irreducible k-points) on 4 vCPUs (AMD EPYC), summing to 75 s.", "Together these used 3.9 vCPU-hours."]}}